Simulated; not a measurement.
{"formula": "Rb2NaMnI6", "space_group": "R-3m", "property": "magnetic ground state among collinear orders", "method": {"name": "r²SCAN+U+rVV10 (U = 1.7 eV on Mn)", "program": "dft", "known_error": "On oxides and halides with a U in our tests, it told rightly whether a magnet has a net moment or is an antiferromagnet in 158 of 184, missed measured ordered moments by 0.3 μB on average, and gave an order to 10 of 11 that really have none. Its competing phases and elements may have used any of our builds. Put on one zero, their energies agreed within 0.13 meV per atom in nine of ten, but about one magnetic run in fifty ended in another state."}, "notes": ["The moments are spins alone, and a site's is that within a sphere whose radius is about 0.4 of its atom's shortest bond.", "A label such as I1 counts that element's sites, in the structure's order.", "The values with spin–orbit coupling rest on a further run, with no atom moved and the spins started along c. All the others leave it out."], "caution": "Some of these results are doubtful; see the notes after them.", "structure": {"cell": {"a": 8.088, "c": 42.373}, "sites": [["Rb", "6c", 0, 0, 0.1219], ["Rb", "6c", 0, 0, 0.3772], ["Na", "3a", 0, 0, 0], ["Na", "3b", 0, 0, 0.5], ["Mn", "6c", 0, 0, 0.25], ["I", "18h", 0.1632, 0.8368, 0.2113], ["I", "18h", 0.1629, 0.8371, 0.711]], "relaxed_in": "r²SCAN+U+rVV10 (U = 1.7 eV on Mn)", "starting_structure": "a guess, made by putting other elements into a known structure and scaling its cell"}, "values": {"magnetic_order": "antiferromagnetic", "kind_of_order_is_decided_in_this_method": false, "net_moment_μB_per_formula_unit": 0.0, "site_moments_μB": {"Mn": [4.4, -4.4], "I1": [0.07, -0.07], "I2": [0.07, -0.07]}, "with_spin_orbit": {"sizes_of_spin_moments_μB": {"Mn": 4.42}}, "without_it_on_the_same_k_points": {"sizes_of_spin_moments_μB": {"Mn": 4.4}}, "list_of_orders": [{"order": "parallel spins", "energy_meV_per_magnetic_atom": 0}, {"order": "the ground state's order (spins opposed in 1/4 of the Mn–Mn pairs at 8.26 Å)", "energy_meV_per_magnetic_atom": 21}, {"order": "spins opposed in half of the Mn–Mn pairs at 8.26 Å", "energy_meV_per_magnetic_atom": 32}, {"order": "spins opposed in 2/3 of the Mn–Mn pairs at 8.26 Å", "energy_meV_per_magnetic_atom": 46}]}, "ground_state": {"method": "r²SCAN+U+rVV10", "program": "dft", "energy_above_hull_meV_per_atom": 94}, "notes_on_the_results": {"notes": ["By their coarse meshes of k-points, the list's energies can be several meV off.", "The crystal's relaxation began in space group Fm-3m with 10 atoms in the primitive cell, and didn't keep that symmetry.", "The magnetic order is undecided, since the lowest states are too close to rank with confidence. One of them has a net moment of 4.0 μB per formula unit, and the values are for another. Spins are parallel out to 8.09 Å, and opposed in half of the Mn–Mn pairs at 8.47 Å and in half at 11.71 Å. The spins form (001) layers 7.1 Å apart, two up and two down. In the usual cubic axes of the undistorted crystal, they are (111) layers. With its spins parallel, the net moment is 4.00 μB per formula unit, which counts the spin outside the spheres too.", "This is the lowest state found from eight collinear starts. The list's distances and energies, per Mn, are from rougher runs with fewer k-points, on the structure relaxed from parallel spins. With the two compared states relaxed and with the full k-points, this state lies 3.7 meV per Mn below parallel spins.", "This order ends lower than in the list, after a relaxation that strains the crystal by up to 4.6% and shifts atoms by up to 0.12 Å.", "The Mn ions lie on a symmetry axis and, by a rough count from the net moment, may have their d level partly filled. Uniform strains that split it led to no clearly lower state, but no run started from a Jahn–Teller distortion that alternates from ion to ion. So r²SCAN+U+rVV10 could have missed a gap that needs such a distortion, or an order of the orbitals or charges.", "The electrons with a U may settle in several states, and this is the lowest that a search found in this cell.", "The ground state's Fermi level lies about 0.2 eV below a gap of about 2.9 eV, with 4 holes between them for every 40 atoms.", "The crystal comes out as a metal with its U, which suits insulators: a U favours moments, and an order of charges or orbitals that would open a gap can be missed.", "Spin–orbit coupling takes the ground state's density of states at the Fermi level from 0.35 to 0.46 per eV per atom."]}}